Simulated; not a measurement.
{"formula": "YCoSiN", "space_group": "P4/nmm", "property": "plasma frequency and Fermi velocity", "method": {"name": "r²SCAN", "program": "The DFT code and BoltzTraP2 26.3.1", "known_error": "In our tests on 28 metals, its plasma frequencies missed the measured ones by 13% in the median and were mostly too high, most of all in the magnets Fe and FeSn, at 1.7 and 2.6 times the measured."}, "notes": ["BoltzTraP2 interpolated the bands from 1140 irreducible k-points. The sums over the Fermi surface are at 300 K, without spin–orbit coupling. The plasma frequency is Drude's, unscreened. All electrons are taken to have one mean free path λ, which isn't calculated. Correlations that make electrons heavier are left out."], "structure": {"origin_choice": 2, "cell": {"a": 3.668, "c": 8.014}, "sites": [["Y", "2c", 0.25, 0.25, 0.341], ["Co", "2a", 0.75, 0.25, 0], ["Si", "2c", 0.25, 0.25, 0.8474], ["N", "2c", 0.25, 0.25, 0.6276]], "relaxed_in": "r²SCAN", "starting_structure": "a calculated one from the Alexandria database"}, "values": {"plasma_frequency_eV": 3.41, "rms_fermi_velocity_1e5_m_per_s": 3.69, "resistivity_times_mean_free_path_1e-16_ohm_m2": 16.9, "lowest_plasma_frequency_eV": 3.4, "highest_plasma_frequency_eV": 3.43, "resistivity_times_mean_free_path_along_best_axis_1e-16_ohm_m2": 16.0, "resistivity_times_mean_free_path_along_worst_axis_1e-16_ohm_m2": 19.0}, "ground_state": {"method": "r²SCAN", "program": "dft", "energy_above_hull_meV_per_atom": 44, "magnetic_order": "none"}, "notes_on_the_results": {"notes": ["The plasma frequency is 3.40 eV in the ab plane and 3.43 along c, with a root mean square of 3.41. On their own k-mesh, these sums have 0.44 states per eV and atom at the Fermi level.", "The resistivity times λ is 16.0 × 10⁻¹⁶ Ω m² in the ab plane and 19.0 along c, with a harmonic mean of 16.9."]}, "run_times": {"this_property": ["r²SCAN single point with band energies, 2 runs (8 atoms, 432 k-points): 11 s (bands at 75 k-points) and 18 s (bands at 192 k-points) on 4 vCPUs (AMD EPYC).", "r²SCAN single point with band energies, 5 runs (8 atoms, 432 k-points): from 9 s (bands at 320 k-points) to 13 s (bands at 1,140 k-points) on 16 vCPUs (AMD EPYC), summing to 54 s.", "BoltzTraP2, band interpolation and Boltzmann transport, 4 runs (8 atoms, 4 bands): from 3 s (75 irreducible k-points) to 11 s (1,140 irreducible k-points) on 4 vCPUs (AMD EPYC), summing to 23 s.", "Together these used 18 vCPU-minutes."]}}